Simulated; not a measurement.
{"formula": "Hf6C4As", "space_group": "Cmcm", "property": "vacancy", "of": {"defect": "As vacancy", "charge": 0}, "method": {"name": "r²SCAN supercell, relaxed in a fixed cell", "program": "dft", "known_error": "In 25 pure metals the vacancy's energy was 0.3 eV from the measured one on average and up to 1.1 eV off; no alloy or metallic compound was checked, and of magnetic compounds only two oxides, whose O vacancies were 0.3 and 0.9 eV too high."}, "notes": ["It is in a supercell of 110 atoms that repeats every 10.1 Å.", "Its cell was run without spin, so no moment was looked for.", "In the compound the chemical potential of As is at most its element's, and wherever it is lower, the vacancy costs less by as much.", "The values leave out spin–orbit coupling."], "caution": "Some of these results are doubtful; see the notes after them.", "values": {"formation_energy_with_its_atom_put_in_its_element_eV": 3.56, "the_same_with_no_atom_moved_eV": 3.88, "element_as": "black As (space group Cmce, not its usual form)", "change_of_net_moment_muB": null}, "structure": {"cell": {"a": 3.369, "b": 10.981, "c": 17.196}, "sites": [["Hf", "4a", 0, 0, 0], ["Hf", "4c", 0, 0.1513, 0.25], ["Hf", "8f", 0, 0.2744, 0.5776], ["Hf", "8f", 0, 0.4626, 0.1512], ["C", "8f", 0, 0.0904, 0.1235], ["C", "8f", 0, 0.361, 0.0401], ["As", "4c", 0, 0.8375, 0.25]], "relaxed_in": "r²SCAN", "starting_structure": "a guess, made by putting other elements into another crystal's structure, and relaxing or resizing it with learned potentials"}, "ground_state": {"method": "r²SCAN", "program": "dft", "energy_above_hull_meV_per_atom": 0, "magnetic_order": "none"}, "notes_on_the_results": {"notes": ["The energy with no atom moved is rough, since it adds the gain by relaxing as found on the relaxation's coarser k-points.", "Relaxing moves the nearest atoms: 6 Hf by 0.08 Å inwards on average.", "The final run's finer k-points raised the vacancy's energy by 0.11 eV, which is included. A learned potential (PET-OMat) gave DFT its first guess, and found no other low minimum by pushing the atoms around this vacancy."]}, "run_times": {"this_property": ["The learned potential PET-OMat, relaxations of a supercell with a vacancy (109 atoms, 1 defect position): 54 s on 16 vCPUs (AMD EPYC).", "r²SCAN relaxation in a fixed cell, 2 runs (16 k-points, 4 steps): 3.7 min (110 atoms) and 4.6 min (109 atoms) on 16 vCPUs (Intel Xeon).", "r²SCAN single point, 3 runs: from 31 s (22 atoms, 540 k-points) to 12 min (109 atoms, 108 k-points) on 16 vCPUs, summing to 13 min.", "r²SCAN single point (22 atoms, 80 k-points): 80 s on 4 vCPUs (Intel Xeon).", "Together these used 6.1 vCPU-hours.", "Its runs, timed or not, include those on the perfect crystal, but not any shared ones behind its element's energy."]}}